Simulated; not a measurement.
{"formula": "Sr2BiFeO5", "space_group": "Cmc2_1", "property": "refractive index and optical absorption", "method": {"name": "r²SCAN+U by independent particles, moved to HSE06's gap, without excitons, local fields, phonons or spin–orbit coupling", "program": "dft", "known_error": "We have no test on magnets, and in our tests on 54 other crystals with direct gaps over 1.2 eV, it missed the refractive index measured below the gap by 3% on average."}, "notes": ["In a magnet one shift for all transitions is crude, and those within an ion's own shell, which colour many such crystals, are missing. If p, d or f levels of Bi form a band edge, spin–orbit coupling mixes them, which can brighten a weak or forbidden transition, though not one that parity forbids.", "Spin–orbit coupling, which is left out, narrows the band gap by an estimated 0.08 eV, and may move the onsets by as much.", "The onsets share the error of HSE06's gap. In our tests on 44 magnetic insulators of 3d metals, HSE06 missed the measured gap, mostly an edge of absorption, by 0.7 eV on average, and was usually too wide.", "The remaining notes are on the crystal's structure and ground state.", "In our tests on oxides, the gap in r²SCAN with a U missed measured ones by 0.5 eV on average, and was about as often too wide as too narrow.", "r²SCAN+U can choose the wrong magnetic order, or give one to a crystal that really has none."], "values": {"refractive_index_at_long_wavelengths": 2.07, "electronic_permittivity": 4.27, "refractive_index_at_589_nm": 2.14, "refractive_index_at_589_nm_by_polarisation": {"along a": 2.19, "along b": 2.09, "along c": 2.14}, "birefringence_at_long_wavelengths": 0.081, "birefringence_at_589_nm": 0.094, "abbe_number": 19, "onset_of_direct_absorption_at_1_per_μm_eV": 3.49, "onset_above_band_gap_eV": 0.07, "onset_of_direct_absorption_at_10_per_μm_eV": 3.99, "direct_absorption_at_589_nm_per_μm": 0, "efficiency_of_an_ideal_solar_cell_0.5_μm_thick_by_direct_absorption_percent": 1.3}, "structure": {"cell": {"a": 3.505, "b": 13.879, "c": 11.608}, "sites": [["Sr", "4a", 0, 0.0863, 0], ["Sr", "4a", 0, 0.1598, 0.3062], ["Bi", "4a", 0, 0.1955, 0.5839], ["Fe", "4a", 0, 0.4617, 0.243], ["O", "4a", 0, 0.0051, 0.6862], ["O", "4a", 0, 0.2621, 0.9541], ["O", "4a", 0, 0.3266, 0.2209], ["O", "4a", 0, 0.3377, 0.6413], ["O", "4a", 0, 0.4918, 0.8919]], "relaxed_in": "r²SCAN+U (U = 2.5 eV on Fe)", "starting_structure": "a calculated one from the Alexandria database"}, "ground_state": {"method": "r²SCAN+U", "program": "dft", "energy_above_hull_meV_per_atom": 78, "magnetic_order": "antiferromagnetic"}, "notes_on_the_results": {"notes": ["Every transition is moved up by 0.87 eV, which makes the least direct gap 3.48 eV, as in HSE06. The band gap in HSE06 is 3.42 eV, and without phonons nothing is absorbed between the two.", "The transition across r²SCAN+U's least direct gap is weak: its Kane energy 2|p|²/m is 0.12 eV, as a mean over polarisations (0.00 along a, 0.00 along b and 0.36 along c). The first transition at that point whose mean Kane energy is 1 eV or more lies 0.79 eV higher.", "The polarisations' onsets lie close together: their spread, from where one reaches 1 per μm to where all do, is 0.07 eV.", "Up to 10 eV, the mean ε₂, smoothed by 0.1 eV, has peaks of 1.5 at 4.1 eV, 5.1 at 6.3 eV, 5.0 at 7.3 eV and 3.3 at 9.5 eV."]}, "run_times": {"this_property": ["HSE06 single point with band energies (36 atoms, 12 k-points, bands at 9 k-points, spin-polarised): 2.4 min on 16 vCPUs (AMD EPYC).", "r²SCAN+U single point with independent-particle optics (36 atoms, 90 k-points, 338 bands, k·p interpolation between the k-points, spin-polarised): 6.9 min on 16 vCPUs (AMD EPYC).", "r²SCAN+U single point with independent-particle optics (36 atoms, 90 k-points, 1 k-point for the optics, 119 empty bands, spin-polarised): 2.8 min on 16 vCPUs (AMD EPYC).", "Together these used 3.2 vCPU-hours."]}}